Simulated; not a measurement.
{"formula": "Ba3B6O11F2", "space_group": "P2_1", "property": "orbital make-up of the electronic states", "method": {"name": "r²SCAN, with Löwdin's projections of the states", "program": "our DFT code", "known_error": "In our tests on 61 crystals, our DFT code and VASP agreed within 0.05 eV on a centre and 1 point on a share nine times in ten, but another choice of orbitals often changes a share by 10 to 60% of itself, and typically moves a centre by 0.1 eV, or by 0.3 for an early metal's d and 0.7 for a metal's p."}, "notes": ["Our DFT code projects the states on free atoms' orbitals, made orthogonal by Löwdin's method, and our own script averages over energy, so counts and shares are approximate.", "A shell's centre is the mean energy of the middle 80% of its filled states, over all its element's atoms, and its marks are the means around their 10% and 90% points. Its count includes its share of the bonds, so a formally empty shell has one too.", "What a shell has below the lowest energy that is counted, as in the 2s bands of N, O and F, is left out, so its count can be short.", "Energies are from the valence-band top, and states are counted down to −12 eV, or −17 for Ba 5p. A shell may have gaps between its marks, so its centre is a mean and needn't be a level. Weight in a distant band can pull a mark far out, and the centre too.", "The shares of the highest filled and the lowest empty state are means over any states that are degenerate with them. Those within 0.3 eV can differ, since a flatter band nearby can outweigh that state.", "The empty d shell of Ba is projected on for the shares, and not for the counts.", "The d shell of Ba is wide enough to take in part of the neighbours' states, so its weight in the filled states can be too high.", "These states are calculated without spin–orbit coupling, which would split Ba 5p.", "The remaining notes are on the crystal's structure and ground state.", "The gap in r²SCAN is typically 20 to 30% too narrow, by our tests."], "caution": "Some of these results are doubtful; see the notes after them.", "structure": {"cell": {"a": 6.571, "b": 8.521, "c": 9.696, "beta": 101.27}, "sites": [["Ba", "2a", 0.0054, 0, 0.2398], ["Ba", "2a", 0.4363, 0.1537, 0.9649], ["Ba", "2a", 0.4383, 0.6465, 0.4578], ["B", "2a", 0.0052, 0.3202, 0.4524], ["B", "2a", 0.0791, 0.6274, 0.1358], ["B", "2a", 0.0821, 0.8528, 0.9338], ["B", "2a", 0.0916, 0.0959, 0.6349], ["B", "2a", 0.289, 0.3818, 0.2026], ["B", "2a", 0.3091, 0.8596, 0.7335], ["O", "2a", 0.0067, 0.6761, 0.2648], ["O", "2a", 0.0538, 0.4765, 0.4483], ["O", "2a", 0.0578, 0.022, 0.9584], ["O", "2a", 0.1164, 0.2917, 0.1582], ["O", "2a", 0.1214, 0.773, 0.0692], ["O", "2a", 0.1415, 0.2207, 0.535], ["O", "2a", 0.1765, 0.7612, 0.6237], ["O", "2a", 0.2618, 0.8214, 0.8687], ["O", "2a", 0.2841, 0.5414, 0.1864], ["O", "2a", 0.2876, 0.0241, 0.6958], ["O", "2a", 0.4704, 0.307, 0.2637], ["F", "2a", 0.3583, 0.4359, 0.8874], ["F", "2a", 0.3675, 0.933, 0.3863]], "relaxed_in": "r²SCAN", "starting_structure": "a measured one from the Crystallography Open Database"}, "values": {"filled_shells": {"Ba 5p": {"electrons_per_atom": 5.9, "centre_eV": -10.2, "lower_mark_eV": -10.4, "upper_mark_eV": -8.5}, "B 2p": {"electrons_per_atom": 1.1, "centre_eV": -5.53, "lower_mark_eV": -8.1, "upper_mark_eV": -2.7}, "O 2p": {"electrons_per_atom": 5.0, "centre_eV": -3.18, "lower_mark_eV": -7.6, "upper_mark_eV": -0.7}, "F 2p": {"electrons_per_atom": 5.8, "centre_eV": -2.46, "lower_mark_eV": -3.2, "upper_mark_eV": -2.0}}, "shares_within_0.3_eV_of_the_valence_band_top_percent": {"O 2p": 95, "Ba 5d": 2, "the rest": 2}, "shares_within_0.3_eV_of_the_conduction_band_bottom_percent": {"Ba 5d": 37, "O 2p": 4, "B 2p": 3, "F 2p": 2, "the rest": 54}, "shares_of_the_highest_filled_state_percent": {"O 2p": 94, "Ba 5d": 2, "F 2p": 1, "the rest": 2}, "shares_of_the_lowest_empty_state_percent": {"Ba 5d": 25, "O 2p": 2, "B 2p": 2, "F 2p": 1, "the rest": 69}}, "ground_state": {"method": "r²SCAN", "program": "our DFT code", "energy_above_hull_meV_per_atom": 0, "magnetic_order": "none"}, "notes_on_the_results": {"notes": ["The highest energy at which Ba 5p holds most of the states is −9.76 eV, and the next band begins 0.25 eV above that.", "The rest of the states lies in shells that aren't named, such as most elements' outer s, or in no orbital, as between the atoms. At the conduction-band bottom it is so large that the named shells are a poor description. Most metals' empty p shells aren't projected on, so their neighbours' counts and shares take in part of that weight."]}, "run_times": {"this_property": ["Our DFT code, r²SCAN single point with density of states, 2 runs (44 atoms, 36 k-points, 378-point k-mesh for the density of states): 2.7 to 2.8 min each on 16 vCPUs (AMD EPYC).", "Of these, the runs added for the analysis of the shells (methods run: r²SCAN) used 43 vCPU-minutes.", "Of these, the runs added for the analysis of the band edges (methods run: r²SCAN) used 45 vCPU-minutes.", "A calculation may also rest on runs that weren't added for it."]}}